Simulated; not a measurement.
{"series": "Pb adatoms on faces of Rh", "what_changes": "the face", "about": "These values are gathered from the members' own records, and the series may have further members that aren't given here. A pair of members is compared in the methods that have both. The methods disagree on it if two put it in opposite orders, each by more than any stated margin, and it's otherwise too close to tell if one is within that margin. Signs are counted likewise. A percentage is null where the mean size is within the margin. Agreement between methods doesn't show that they're right.", "quantities": [{"quantity": "barrier for hopping, in the easiest direction, in eV", "methods_and_checks": ["Plane-wave PAW in the DFT code. Sites and paths were searched on a learned potential that was corrected to each member's first method, and were converged in every semilocal one, while any hybrid's values are single points. A barrier for hopping is the highest saddle on the lowest route that was found from the adatom's lowest site to a copy of it, less that site's energy. On flat faces, mostly of metals, r²SCAN+rVV10's barriers have a median error of 26% against 87 measurements, which misses our mark of 20%."], "members": [{"member": "Rh(100)", "note": "Its own record lists a doubt.", "r²SCAN+rVV10": 0.55, "PBEsol": 0.556, "RPBE": 0.449}, {"member": "Rh(110)", "note": "Its own record lists a doubt.", "PBEsol": 0.37, "r²SCAN+rVV10": 0.314, "RPBE": 0.289}, {"member": "Rh(111)", "note": "Its own record lists a doubt.", "PBEsol": 0.084, "r²SCAN+rVV10": 0.091, "RPBE": 0.074}], "agreement": {"margin": 0.02, "all methods": {"on_each_member's_sign": {"agree": 3, "disagree": 0}, "on_each_pair's_order": {"agree": 3, "disagree": 0}}, "PBEsol against r²SCAN+rVV10": {"on_each_member's_sign": {"agree": 3, "disagree": 0}, "on_each_pair's_order": {"agree": 3, "disagree": 0}, "mean_difference": 0.0183, "mean_absolute_difference_as_percent_of_the_mean_size": 7.2, "mean_absolute_difference_in_changes_between_members_as_percent_of_their_mean_size": 13.7}, "RPBE against r²SCAN+rVV10": {"on_each_member's_sign": {"agree": 3, "disagree": 0}, "on_each_pair's_order": {"agree": 3, "disagree": 0}, "mean_difference": -0.0477, "mean_absolute_difference_as_percent_of_the_mean_size": 15.0, "mean_absolute_difference_in_changes_between_members_as_percent_of_their_mean_size": 18.3}}}, {"quantity": "adsorption energy, in eV", "methods_and_checks": ["Plane-wave PAW in the DFT code. Sites and paths were searched on a learned potential that was corrected to each member's first method, and were converged in every semilocal one, while any hybrid's values are single points. An adsorption energy is from the clean slab and the free atom, and is negative where the atom binds. Against 26 measured adsorption energies of metal atoms, nearly all on metals, r²SCAN+rVV10's median error is 26% (0.53 eV; always guessing the measured median gives 15%), and it binds too strongly in 21. That misses our mark of 10%."], "members": [{"member": "Rh(100)", "note": "Its own record lists a doubt.", "r²SCAN+rVV10": -5.085, "PBEsol": -5.169, "RPBE": -4.162}, {"member": "Rh(110)", "note": "Its own record lists a doubt.", "PBEsol": -5.267, "r²SCAN+rVV10": -5.003, "RPBE": -4.175}, {"member": "Rh(111)", "note": "Its own record lists a doubt.", "PBEsol": -4.669, "r²SCAN+rVV10": -4.533, "RPBE": -3.745}], "agreement": {"margin": 0.02, "all methods": {"on_each_member's_sign": {"agree": 3, "disagree": 0}, "on_each_pair's_order": {"agree": 2, "disagree": 1}}, "PBEsol against r²SCAN+rVV10": {"on_each_member's_sign": {"agree": 3, "disagree": 0}, "on_each_pair's_order": {"agree": 2, "disagree": 1}, "mean_difference": -0.161, "mean_absolute_difference_as_percent_of_the_mean_size": 3.3, "mean_absolute_difference_in_changes_between_members_as_percent_of_their_mean_size": 32.6}, "RPBE against r²SCAN+rVV10": {"on_each_member's_sign": {"agree": 3, "disagree": 0}, "on_each_pair's_order": {"agree": 2, "disagree": 0, "too_close_to_tell": 1}, "mean_difference": 0.846, "mean_absolute_difference_as_percent_of_the_mean_size": 17.4, "mean_absolute_difference_in_changes_between_members_as_percent_of_their_mean_size": 24.5}}}]}